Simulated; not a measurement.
{"formula": "C10H6Cl6N2Zn", "space_group": "P-4b2", "property": "band gap under pressure", "method": {"name": "r²SCAN+rVV10, from cells of slightly less and more volume with the shape and atoms relaxed, at 0 K", "program": "dft", "known_error": "In our tests of r²SCAN on nine mostly stiff crystals without moments, the gap's dE/d ln V was on average 1.0 eV from the measured one and its dE/dP 7 meV per GPa, though a soft crystal's error per GPa can be many times that."}, "notes": ["Its molecules, chains or layers are only weakly bound to one another, so the modulus, and any slope per GPa, is rough.", "The remaining notes are on the crystal's structure and ground state.", "The gap in r²SCAN+rVV10 is typically 20 to 30% too narrow, by our tests."], "caution": "Some of these results are doubtful; see the notes after them.", "values": {"gap_slope_with_pressure_meV_per_GPa": -21.7, "gap_slope_with_log_volume_eV": 0.38, "least_direct_gap_slope_with_log_volume_eV": 0.08, "hydrostatic_bulk_modulus_GPa": 17.3}, "structure": {"cell": {"a": 13.631, "c": 3.608}, "sites": [["Zn", "2c", 0, 0.5, 0], ["C", "4g", 0.2429, 0.7429, 0], ["C", "8i", 0.0908, 0.2957, 0.1033], ["C", "8i", 0.1618, 0.2228, 0.1107], ["N", "4g", 0.3873, 0.8873, 0], ["H", "4g", 0.1868, 0.6868, 0], ["H", "8i", 0.0159, 0.2812, 0.1857], ["Cl", "4h", 0.0876, 0.5876, 0.5], ["Cl", "8i", 0.1067, 0.8694, 0.7393]], "relaxed_in": "r²SCAN+rVV10", "starting_structure": "a measured one from the Crystallography Open Database"}, "ground_state": {"method": "r²SCAN+rVV10", "program": "dft", "energy_above_hull_meV_per_atom": 228, "band_gap_eV": 3.4, "magnetic_order": "none"}, "notes_on_the_results": {"notes": ["With 2% less and more volume (steps of 0.02 in ln V), and the shape and atoms relaxed, the pressure changes by +0.38 and −0.32 GPa, which is a bulk modulus of 17.3 GPa. Each 1% of volume changes a by 0.36% and c by 0.27%.", "The r²SCAN+rVV10 gap changes by −8 meV when squeezed and by +7 meV when stretched, so dE/d ln V is 0.38 eV and dE/dP is −21.7 meV per GPa.", "The least direct gap changes by −4 meV when squeezed and by −1 meV when stretched, so its dE/d ln V is 0.08 eV and its dE/dP is −4.5 meV per GPa. The two sides differ, so that slope is rough.", "A slope of under 1 eV in the volume is within the method's error, so even its sign is unsure."]}, "run_times": {"this_property": ["r²SCAN+rVV10 relaxation in a fixed cell, 5 runs (50 atoms, 56 k-points): from 20 s (1 step) to 53 s (6 steps) on 16 vCPUs (AMD EPYC), summing to 3.0 min.", "r²SCAN+rVV10 single point with band energies, 3 runs (50 atoms, 16 k-points, bands at 12 k-points): 13 to 15 s each on 16 vCPUs (AMD EPYC), summing to 42 s.", "Together these used 59 vCPU-minutes."]}}